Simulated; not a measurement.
{"formula": "Mg6CoTe2", "space_group": "P-62m", "property": "magnetic ground state among collinear orders", "method": {"name": "r²SCAN", "program": "dft", "known_error": "On insulators without a U in our tests, it told rightly whether a magnet has a net moment or is an antiferromagnet in 124 of 135, missed measured ordered moments by 0.4 μB on average, and gave an order to 9 of 22 that really have none. Its competing phases and elements may have used any of our builds. Put on one zero, their energies agreed within 0.13 meV per atom in nine of ten, but about one magnetic run in fifty ended in another state."}, "notes": ["The moments are spins alone, and a site's is that within a sphere whose radius is about 0.4 of its atom's shortest bond.", "The ground state leaves out spin–orbit coupling, which may narrow or close its gap.", "r²SCAN puts the magnetic metals Cr, Fe and Co too low in energy beside many of their compounds, so this crystal's energy above the hull may be too high."], "caution": "Some of these results are doubtful; see the notes after them.", "values": {"magnetic_order": "antiferromagnetic", "kind_of_order_is_decided_in_this_method": true, "net_moment_μB_per_formula_unit": 0.0, "site_moments_μB": {"Co": [0.73, -0.73]}, "list_of_orders": [{"order": "the ground state's order (spins opposed in all of the Co–Co pairs at 4.03 Å and none at 7.57 Å)", "energy_meV_per_magnetic_atom": -6.9}, {"order": "spins opposed in all of the Co–Co pairs at 4.03 Å and 2/3 at 7.57 Å", "energy_meV_per_magnetic_atom": -6.8}, {"order": "no moments", "energy_meV_per_magnetic_atom": 0}]}, "structure": {"cell": {"a": 7.558, "c": 4.05}, "sites": [["Mg", "3f", 0.3457, 0, 0], ["Mg", "3g", 0.7755, 0, 0.5], ["Co", "1a", 0, 0, 0], ["Te", "2d", "1/3", "2/3", 0.5]], "relaxed_in": "r²SCAN", "starting_structure": "a calculated one from the Alexandria database"}, "ground_state": {"method": "r²SCAN", "program": "dft", "energy_above_hull_meV_per_atom": 164}, "notes_on_the_results": {"notes": ["By their coarse meshes of k-points, the list's energies can be several meV off.", "Spins are opposed in all of the Co–Co pairs at 4.05 Å. The spins form alternating (001) layers, 4.1 Å apart.", "This is the lowest state found from six collinear starts. The list's distances and energies, per Co, are from rougher runs with fewer k-points, on the structure relaxed from parallel spins. With the two compared states relaxed and with the full k-points, this state lies 11.8 meV per Co below the state without moments.", "Its bands and formation energy have no values with spin–orbit coupling, since the further runs for that didn't find the crystal's gap again, even without the coupling.", "The sizes of their spin moments in μB with the coupling, and in brackets without it, are: Co 0.46 (0.47).", "Calculated moments can open a gap as narrow as this crystal's in one that is really a metal, as r²SCAN's do in TaSe₂, though a real gap may also be wider."]}}